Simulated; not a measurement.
{"formula": "Be3Al2Si6O18", "space_group": "P6/mcc", "property": "the elastic constants, and the bulk, shear and Young's moduli", "method": {"name": "small strains, starting from the crystal as relaxed in PBEsol", "program": "our DFT code", "run_in": "PBEsol", "as_run": ["Our DFT code strained the relaxed crystal, in PBEsol."], "in_general": "The cell is strained slightly along each independent direction, its atoms are relaxed, and the elastic constants are read from the stresses, in the ground state's own method and magnetic order. The moduli are Hill's means for a dense polycrystal at 0 K. They say how a perfect crystal gives at first, and nothing of when it yields or breaks. Our DFT code, VASP or ABINIT gives the forces and stresses, and our own scripts fit the constants to them. Outside our DFT code they also relax the atoms, and they correct VASP's stress for its cutoff."}, "notes": ["Our DFT code strained the relaxed crystal, in PBEsol."], "values": {"bulk_modulus_in_GPa": 176, "shear_modulus_in_GPa": 72, "Young's_modulus_in_GPa": 191}, "structure": {"cell": {"a": 9.239, "c": 9.244}, "sites": [["Be", "6f", 0.5, 0, 0.25], ["Al", "4c", "1/3", "2/3", 0.25], ["Si", "12l", 0.1156, 0.3885, 0], ["O", "12l", 0.0739, 0.7636, 0], ["O", "24m", 0.1452, 0.4994, 0.1458]], "relaxed_in": "PBEsol", "starting_structure": "a measured one from the Crystallography Open Database"}, "notes_on_the_results": {"notes": ["Elastic constants in GPa (atoms relaxed under strains of about 1%, x along a and y in the plane of a and b): C₁₁ = 291, C₁₂ = 127, C₁₃ = 119, C₃₃ = 272, C₄₄ = 60.2.", "A polycrystal, by Hill's mean: bulk modulus 176 GPa, shear modulus 72.3 GPa, Young's modulus 191 GPa, Poisson's ratio 0.32."]}, "run_times": {"this_calculation": ["Our DFT code, PBEsol relaxation in a fixed cell for the elastic constants, 5 runs (58 atoms, 4×4×4 k-mesh): from 18 s (3 steps) to 2.6 min (7 steps) on 16 vCPUs, summing to 5.9 min."]}}